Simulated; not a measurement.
{"stack_from_the_bottom_up": "Cu(111) | 11 atomic planes of Ta-terminated rock-salt TaN(111) | Cu(111)", "subject": "The electrical resistance and the adhesion of a thin crystalline layer between two conductors, as at the floor of a via in a chip's wiring.", "series": ["Conductors on both sides of 11 atomic planes of Ta-terminated rock-salt TaN(111) (what changes is the conductor, and with it the match of the lattices)", "Films of Ta-terminated rock-salt TaN(111) between two crystals of Cu(111) (what changes is the film's thickness)"], "method": {"structure": "Plane-wave PAW r²SCAN in our DFT code, at 0 K, with a smooth cutoff centred on 510 eV and no spin–orbit coupling. The slab has 229 atoms and 73 Å², with vacuum beyond it and a dipole correction. Its crystals share one plane lattice, at which each bulk was relaxed along the normal. Each lead's outer planes keep that bulk's spacing, and the upper ones move as one block. The rest was relaxed with 12 k-points in the plane and 0.2 eV of Gaussian smearing, without spin.", "search": "The learned potentials PET-MAD-XS and PET-MAD proposed forms, in 900 relaxations and short anneals. Those varied each crystal's translation and twin, and the number of each lead's atoms at its face (by whole formula units), which come from or go to its bulk. The first, independent searches ended 0.00 and 0.02 J/m² over PET-MAD's lowest, and others went on from their forms, so a lower one may well exist. r²SCAN relaxed 6 forms, and the lowest that kept both leads' crystals whole is given. The faces, their terminations and orientation, and the repeat were chosen, and not searched. The interfaces were kept sharp, so mixing and reaction weren't tried. A separate search, which let N move, follows the structure.", "resistance": "Landauer transmission at zero bias between two semi-infinite perfect crystals, from plane-wave PAW DFT in our DFT code, in r²SCAN, PBEsol and LAK (the meta-GGA of Lebeda, Aschebrock and Kümmel), all on one structure. The junction's potential comes from a slab of 359 atoms, with about 15 Å or more of each crystal, k-points that span 38 Å or more, a Gaussian smearing of 0.1 eV and no search for lower electronic states. Each crystal's potential comes from a bulk run of its own. The plane waves fade out smoothly around 510 eV in r²SCAN, 480 eV in PBEsol and 570 eV in LAK. The conductance per area, G, is averaged over the electrons' energies at 300 K, with the atoms at rest, and is summed over 74 inequivalent k-points in r²SCAN, on a fixed mesh of 12×12. With G₁ and G₂ the perfect crystals' ballistic conductances, the specific resistance is 1/G − (1/G₁ + 1/G₂)/2, a formula that takes the arriving electrons' directions to be randomised. 1 fΩ m² is 10⁻¹⁵ Ω m².", "adhesion": "The work of adhesion parts two materials. A bare lead is left with a perfect, pure face, for which any atoms come from or go to its bulk, and a film stays on its other side. The stack has the same layers from both ends, so only its upper side was parted. Each half keeps the stack's plane lattice, and was shaken and relaxed by r²SCAN, with no search for reconstructions. The energies are single points with 24 k-points and 0.15 eV of smearing, extrapolated to none, each with a search for lower electronic states, which tries other magnetic orders in r²SCAN only. PBEsol and RPBE use r²SCAN's structures, scaled evenly to their own mean volume of the two leads."}, "checks_and_errors": {"resistance": "This method missed its lab check. On sharp joins of 27 pairs of elemental metals, the main method differed from the resistances measured in cold, mostly sputtered multilayers by a factor of 1.8 on average, with 16 too high, and several off by over threefold. A magnet counted by a quarter of the sum of its two spins' resistances. Without the 4 pairs that mix most in those samples the mean factor was 1.6. Where two pairs' measurements differ by over 75%, it ordered them rightly 83% of the time. Through a layer of h-BN it was many orders of magnitude under the one measurement, whose transferred sheet may not have been in clean contact. We found no usable measurement for a conducting liner, a residue or a compound's join. As a second code, SIESTA with TBtrans repeated 88 of our smaller junctions in PBEsol, on the same structures and by the same formula. Of those, 53 had a liner or residue, and 81 were drawn at random. It gave no result on 2 more. It hadn't finished 2 more. Our DFT code's whole resistance differed from SIESTA's by a median 1.9%, and by at most 17%.", "adhesion": "Works of adhesion missed our lab check, on 12 similar pairs, nearly all with Cu. Clean cells at 0 K differed from the measurements, most of which were made hot, by 99% of their size on average (10 too high).", "our_tests_of_these_stacks": "In 12 stacks, longer leads with refined k-points moved the resistance by under 4%, but by 9% through graphene. In eight, denser k-points moved the work by under 1%. Relaxing 4 Å more of each lead moved the work by up to 3%, and the resistance by up to 4% in six joins and by 5, 9 and 21% through three crystalline films. In 11 such stacks drawn at random, a search of twice the effort from another seed found a form over 0.01 J/m² lower once, by 0.08 J/m². The match matters more: Mo(001) | TiN(001) | Mo(001) had about three times the resistance and twice the adhesion with Mo[100] along TiN[110], atom for atom, as with their cube axes aligned, at 8:9 cells.", "limits": "The film has no vacancies or grain boundaries, and its atoms are at rest, so it lacks a real film's own resistivity, and its resistance needn't rise with its thickness. A real liner is often amorphous, off its formula or oxidised. A small repeat has no widely spaced misfit dislocations, and fixes the crystals' orientation and strain. The given work keeps TaN's Ta face ideal, both in the stack and bare, though the bare face is only a local minimum. "}, "layers_in_r²SCAN": {"lower Cu": {"crystal": "fcc", "surface_cells": 13, "principal_strains_in_the_plane_percent": [0.8, 0.8], "strain_along_the_normal_percent": -0.5}, "TaN": {"crystal": "rock salt", "surface_cells": 9, "principal_strains_in_the_plane_percent": [-1.5, -1.5], "height_from_its_lowest_atom_to_its_highest_A": 13.2, "mean_and_largest_distance_of_an_atom_from_its_crystal's_site_A": [0.24, 0.39], "least_angle_between_its_closest_rows_of_metal_atoms_and_those_of_the_crystal_below_deg": 14}, "upper Cu": {"crystal": "fcc", "surface_cells": 13, "principal_strains_in_the_plane_percent": [0.8, 0.8], "strain_along_the_normal_percent": -0.5, "least_angle_between_its_closest_rows_of_metal_atoms_and_those_of_the_crystal_below_deg": 14, "orientation": "the lower lead's"}, "atoms_added_to_the_lower_and_the_upper_lead's_perfect_face": [0, 0]}, "resistance": {"by_method": {"r²SCAN": {"specific_resistance_fOhm_m2": 3.07, "conductance_per_fOhm_m2": 0.2521, "perfect_crystal's_ballistic_conductance_per_fOhm_m2": 1.11, "percent_of_channels_reflected": 77.3, "change_in_the_resistance_on_every_other_k_point_percent": 3.1}, "PBEsol": {"specific_resistance_fOhm_m2": 2.88, "conductance_per_fOhm_m2": 0.2642, "perfect_crystal's_ballistic_conductance_per_fOhm_m2": 1.11, "percent_of_channels_reflected": 76.2, "change_in_the_resistance_on_every_other_k_point_percent": 3.6}, "LAK": {"specific_resistance_fOhm_m2": 3.14, "conductance_per_fOhm_m2": 0.2478, "perfect_crystal's_ballistic_conductance_per_fOhm_m2": 1.11, "percent_of_channels_reflected": 77.8, "change_in_the_resistance_on_every_other_k_point_percent": 0.4}}, "range_across_methods_as_percent_of_their_mean": 8.4, "what_it_adds_to_a_via_of_10_by_10_nm_in_r²SCAN_ohm": 30.7}, "adhesion": {"TaN | upper Cu": {"work_of_adhesion_J_m2": {"r²SCAN": 4.03, "PBEsol": 4.28, "RPBE": 3.31}, "work_functions_of_the_parted_faces_in_r²SCAN_eV": {"lower half": 5.02, "upper half": 4.82}}}, "bonds_and_charges_in_r²SCAN": {"lower Cu | TaN": {"spacing_of_the_two_first_layers_A": 2.21, "their_ranges_of_heights_A": [0.5, 0.28], "pairs_of_the_two_materials": {"Cu-N": {"shortest_A": 3.47}, "Cu-Ta": {"shortest_A": 2.47, "within_3.32_A": {"per_nm2": 50.6, "mean_A": 2.83}}}, "atoms_at_the_interface": {"lower Cu": {"Cu": {"atoms": 13, "mean_bader_charge_e": -0.24}}, "TaN": {"Ta": {"atoms": 9, "mean_bader_charge_e": 1.26}}}}, "TaN | upper Cu": {"spacing_of_the_two_first_layers_A": 2.21, "their_ranges_of_heights_A": [0.28, 0.5], "pairs_of_the_two_materials": {"N-Cu": {"shortest_A": 3.47}, "Ta-Cu": {"shortest_A": 2.47, "within_3.32_A": {"per_nm2": 50.6, "mean_A": 2.83}}}, "atoms_at_the_interface": {"TaN": {"Ta": {"atoms": 9, "mean_bader_charge_e": 1.26}}, "upper Cu": {"Cu": {"atoms": 13, "mean_bader_charge_e": -0.24}}}}, "the leads' deeper relaxed planes": {"lower Cu": {"Cu": {"atoms": 26, "mean_bader_charge_e": 0.0}}, "upper Cu": {"Cu": {"atoms": 26, "mean_bader_charge_e": 0.0}}}, "net_bader_charge_e_per_nm2": {"lower Cu": -4.5, "TaN": 8.9, "upper Cu": -4.5}}, "notes": ["These values are for the TaN's ideal Ta face. The lowest form that we found with N moved out from beneath such a face (3 N at the lower face and 3 N at the upper face, where each plane has 9 sites) is 0.44 J/m² lower in r²SCAN (6% of the two interfaces' summed works). Single points by PBEsol put it 0.01 higher. Its resistance in fΩ m² is 3.6 in r²SCAN, 3.09 in PBEsol and 3.86 in LAK. Parting that form where it has such N takes 2.41 J/m² in r²SCAN, counted to bare TaN that keeps the moved N, and not to the ideal bare face, which mostly lies higher."], "structure": {"about": "The relaxed slab. Its first 26 atoms and its next 26 are perfect crystal, which the lower and the upper lead continue.", "cell_A": [[9.1866, 0.0, 0.0], [-4.5933, 7.9558, 0.0], [0.0, 0.0, 48.0]], "atoms_A": [["Cu", 4.947, 4.08, 8.553], ["Cu", 4.24, 6.528, 8.553], ["Cu", 8.127, 1.02, 8.553], ["Cu", -1.767, 3.468, 8.553], ["Cu", -2.473, 5.916, 8.553], ["Cu", 1.413, 0.408, 8.553], ["Cu", 0.707, 2.856, 8.553], ["Cu", 0.0, 5.304, 8.553], ["Cu", -0.707, 7.752, 8.553], ["Cu", 3.18, 2.244, 8.553], ["Cu", 2.473, 4.692, 8.553], ["Cu", 1.767, 7.14, 8.553], ["Cu", 5.653, 1.632, 8.553], ["Cu", 3.887, 5.1, 6.5], ["Cu", 3.18, 7.548, 6.5], ["Cu", 7.067, 2.04, 6.5], ["Cu", 6.36, 4.488, 6.5], ["Cu", -3.533, 6.936, 6.5], ["Cu", 0.353, 1.428, 6.5], ["Cu", -0.353, 3.876, 6.5], ["Cu", -1.06, 6.324, 6.5], ["Cu", 2.827, 0.816, 6.5], ["Cu", 2.12, 3.264, 6.5], ["Cu", 1.413, 5.712, 6.5], ["Cu", 5.3, 0.204, 6.5], ["Cu", 4.593, 2.652, 6.5], ["Cu", 2.558, 7.05, 38.313], ["Cu", 6.444, 1.542, 38.313], ["Cu", 5.738, 3.99, 38.313], ["Cu", 5.031, 6.438, 38.313], ["Cu", -0.269, 0.93, 38.313], ["Cu", -0.976, 3.378, 38.313], ["Cu", -1.682, 5.826, 38.313], ["Cu", 2.204, 0.318, 38.313], ["Cu", 1.498, 2.766, 38.313], ["Cu", 0.791, 5.214, 38.313], ["Cu", 0.084, 7.662, 38.313], ["Cu", 3.971, 2.154, 38.313], ["Cu", 3.264, 4.602, 38.313], ["Cu", 3.618, 6.03, 40.366], ["Cu", 7.504, 0.522, 40.366], ["Cu", 6.798, 2.97, 40.366], ["Cu", -3.096, 5.418, 40.366], ["Cu", -3.802, 7.866, 40.366], ["Cu", 0.084, 2.358, 40.366], ["Cu", -0.622, 4.806, 40.366], ["Cu", -1.329, 7.254, 40.366], ["Cu", 2.558, 1.746, 40.366], ["Cu", 1.851, 4.194, 40.366], ["Cu", 1.144, 6.642, 40.366], ["Cu", 5.031, 1.134, 40.366], ["Cu", 4.324, 3.582, 40.366], ["Cu", 8.349, 1.393, 14.712], ["Cu", -1.843, 3.641, 14.778], ["Cu", -2.938, 5.899, 14.712], ["Cu", 1.416, 0.386, 14.361], ["Cu", 1.158, 2.801, 14.791], ["Cu", 0.063, 5.107, 14.866], ["Cu", -0.939, 7.374, 14.826], ["Cu", 3.414, 1.841, 14.769], ["Cu", 2.571, 4.804, 14.862], ["Cu", 1.583, 7.135, 14.847], ["Cu", 5.85, 1.553, 14.788], ["Cu", 4.799, 3.92, 14.776], ["Cu", 4.022, 6.885, 14.729], ["Cu", 7.059, 2.077, 12.658], ["Cu", 6.32, 4.463, 12.65], ["Cu", -3.594, 6.914, 12.519], ["Cu", 0.367, 1.476, 12.529], ["Cu", -0.308, 3.825, 12.737], ["Cu", -1.103, 6.224, 12.697], ["Cu", 2.871, 0.78, 12.541], ["Cu", 2.228, 3.269, 12.677], ["Cu", 1.41, 5.698, 12.736], ["Cu", 5.238, 0.171, 12.73], ["Cu", 4.624, 2.616, 12.664], ["Cu", 3.893, 5.149, 12.725], ["Cu", 3.102, 7.638, 12.65], ["Cu", 6.002, 3.055, 10.589], ["Cu", 5.29, 5.48, 10.576], ["Cu", 9.161, 0.0, 10.562], ["Cu", -0.726, 2.46, 10.581], ["Cu", -1.407, 4.873, 10.619], ["Cu", -2.111, 7.316, 10.572], ["Cu", 1.781, 1.845, 10.567], ["Cu", 1.062, 4.278, 10.641], ["Cu", 0.35, 6.716, 10.642], ["Cu", 4.26, 1.221, 10.58], ["Cu", 3.545, 3.681, 10.613], ["Cu", 2.817, 6.117, 10.636], ["Cu", 6.685, 0.615, 10.604], ["Ta", 4.47, 5.646, 16.923], ["Ta", -1.646, 5.651, 16.931], ["Ta", 1.43, 5.717, 17.113], ["Ta", 2.987, 3.105, 17.014], ["Ta", 5.985, 3.034, 16.95], ["Ta", -0.199, 3.044, 16.932], ["Ta", 1.385, 0.373, 16.832], ["Ta", 4.517, 0.458, 17.026], ["Ta", 7.484, 0.375, 16.925], ["N", 4.615, 4.004, 18.31], ["N", -1.703, 3.92, 18.235], ["N", 1.319, 3.837, 18.186], ["N", 2.823, 1.236, 18.141], ["N", 6.165, 1.36, 18.305], ["N", -0.138, 1.257, 18.16], ["N", -3.204, 6.579, 18.165], ["N", -0.24, 6.59, 18.204], ["N", 3.141, 6.676, 18.275], ["Ta", 2.916, 4.822, 19.37], ["Ta", 6.151, 4.921, 19.643], ["Ta", -0.159, 4.798, 19.528], ["Ta", 1.353, 2.115, 19.532], ["Ta", 4.451, 2.13, 19.361], ["Ta", 7.699, 2.251, 19.633], ["Ta", 4.645, 7.576, 19.597], ["Ta", -1.734, 7.459, 19.531], ["Ta", 1.424, 7.432, 19.372], ["N", 3.013, 3.077, 20.715], ["N", 5.939, 3.017, 20.664], ["N", 0.148, 3.21, 20.979], ["N", 1.665, 0.552, 21.013], ["N", 4.542, 0.429, 20.719], ["N", 7.485, 0.362, 20.682], ["N", 4.404, 5.689, 20.673], ["N", -1.388, 5.864, 20.971], ["N", 1.48, 5.732, 20.732], ["Ta", 1.725, 4.101, 22.213], ["Ta", 4.553, 3.998, 22.146], ["Ta", -1.621, 3.96, 21.982], ["Ta", -0.096, 1.316, 21.986], ["Ta", 3.249, 1.458, 22.221], ["Ta", 6.078, 1.35, 22.15], ["Ta", 3.014, 6.64, 22.15], ["Ta", -3.151, 6.601, 21.988], ["Ta", 0.189, 6.76, 22.209], ["N", 1.476, 2.202, 23.232], ["N", 4.844, 2.403, 23.643], ["N", 7.759, 2.304, 23.439], ["N", 4.688, 7.599, 23.427], ["N", -1.584, 7.5, 23.224], ["N", 1.784, 7.702, 23.635], ["N", 3.316, 5.047, 23.646], ["N", 6.223, 4.952, 23.433], ["N", -0.056, 4.856, 23.22], ["Ta", 0.245, 3.263, 24.717], ["Ta", 3.071, 3.143, 24.657], ["Ta", 6.411, 3.302, 24.878], ["Ta", 7.95, 0.631, 24.881], ["Ta", 1.776, 0.598, 24.717], ["Ta", 4.605, 0.489, 24.646], ["Ta", 1.535, 5.802, 24.654], ["Ta", 4.881, 5.944, 24.885], ["Ta", -1.293, 5.906, 24.72], ["N", 0.368, 1.586, 26.184], ["N", 3.312, 1.519, 26.148], ["N", 6.189, 1.396, 25.853], ["N", 3.112, 6.693, 25.887], ["N", -2.678, 6.886, 26.202], ["N", 0.248, 6.826, 26.152], ["N", 1.781, 4.171, 26.134], ["N", 4.648, 4.04, 25.895], ["N", -1.143, 4.214, 26.194], ["Ta", 7.802, 2.328, 27.27], ["Ta", 1.836, 2.471, 27.495], ["Ta", 4.995, 2.445, 27.335], ["Ta", 1.907, 7.788, 27.334], ["Ta", 4.748, 7.652, 27.233], ["Ta", -1.191, 7.774, 27.506], ["Ta", 0.344, 5.081, 27.496], ["Ta", 3.419, 5.105, 27.338], ["Ta", 6.295, 4.982, 27.224], ["N", 7.992, 0.69, 28.706], ["N", 1.688, 0.588, 28.561], ["N", 5.03, 0.711, 28.724], ["N", 1.94, 6.067, 28.68], ["N", 4.963, 5.983, 28.631], ["N", -1.354, 5.9, 28.556], ["N", 0.119, 3.228, 28.591], ["N", 3.5, 3.313, 28.662], ["N", 6.464, 3.324, 28.702], ["Ta", 6.468, 1.574, 30.034], ["Ta", 0.37, 1.573, 29.942], ["Ta", 3.336, 1.49, 29.841], ["Ta", 0.273, 6.799, 29.853], ["Ta", 3.459, 6.859, 29.934], ["Ta", -2.724, 6.869, 29.917], ["Ta", -1.21, 4.258, 29.943], ["Ta", 1.83, 4.186, 29.753], ["Ta", 4.906, 4.252, 29.935], ["Cu", 8.692, 0.555, 32.155], ["Cu", 5.104, 6.263, 32.089], ["Cu", 6.199, 4.006, 32.155], ["Cu", 6.44, 1.564, 32.505], ["Cu", 2.103, 7.104, 32.075], ["Cu", 3.197, 4.797, 32.001], ["Cu", 4.199, 2.531, 32.04], ["Cu", 4.441, 0.108, 32.097], ["Cu", 0.69, 5.101, 32.005], ["Cu", 1.677, 2.769, 32.02], ["Cu", 2.005, 0.395, 32.078], ["Cu", -1.538, 5.985, 32.091], ["Cu", -0.761, 3.02, 32.138], ["Cu", -3.797, 7.828, 34.208], ["Cu", -3.057, 5.443, 34.216], ["Cu", 6.857, 2.992, 34.347], ["Cu", 7.489, 0.475, 34.338], ["Cu", 3.57, 6.08, 34.129], ["Cu", 4.366, 3.682, 34.169], ["Cu", 4.985, 1.17, 34.325], ["Cu", 1.035, 6.636, 34.19], ["Cu", 1.852, 4.207, 34.13], ["Cu", 2.618, 1.778, 34.136], ["Cu", -1.361, 7.289, 34.203], ["Cu", -0.63, 4.756, 34.142], ["Cu", 0.161, 2.267, 34.216], ["Cu", -2.738, 6.851, 36.277], ["Cu", -2.026, 4.426, 36.29], ["Cu", 7.883, 1.95, 36.304], ["Cu", 3.989, 7.446, 36.285], ["Cu", 4.671, 5.033, 36.247], ["Cu", 5.375, 2.59, 36.294], ["Cu", 6.076, 0.105, 36.3], ["Cu", 2.201, 5.628, 36.225], ["Cu", 2.914, 3.189, 36.224], ["Cu", 3.597, 0.729, 36.287], ["Cu", -0.282, 6.225, 36.254], ["Cu", 0.447, 3.788, 36.231], ["Cu", 1.172, 1.335, 36.262]]}, "forms_with_N_moved_into_an_interface": {"method": "A separate search moved N from the plane just beneath either Ta face into the interface, and left vacancies. An N counts as moved if it ends beyond the outer Ta plane's mean height. In 225 relaxations, the learned potentials PET-MAD-XS and PET-MAD varied how many moved, their places and the crystals' translation. r²SCAN relaxed their lowest form for 6 counts of moved N. The share between the two faces is the potentials' choice, and an energy covers both. N wasn't taken from deeper planes or dissolved in a neighbour, so a lower form may well exist, and no barrier was calculated. The single points, transmissions and partings are made as for the given form, and the last two only where this one is lower.", "r²SCAN_energy_over_the_lowest_ideal_form_on_the_relaxations'_k_points_J_m2": {"1 N at the lower face and 0 at the upper": -0.04, "2 N at the lower face and 1 at the upper": -0.23, "2 N at the lower face and 2 at the upper": -0.33, "2 N at the lower face and 3 at the upper": -0.41, "3 N at the lower face and 3 at the upper": -0.44, "4 N at the lower face and 3 at the upper": -0.18}, "the_lowest": {"form": "At lower Cu | TaN, 3 N, for a plane's 9, lie 0.8 to 1.1 Å beyond the mean height of the TaN's outer Ta plane, and 1.9 to 2.1 Å from the nearest atom (Cu) of the other material. At TaN | upper Cu, 3 N, for a plane's 9, lie 0.8 to 1.1 Å beyond the mean height of the TaN's outer Ta plane, and 1.9 to 2.1 Å from the nearest atom (Cu) of the other material.", "single_point_energy_over_the_given_form_J_m2": {"r²SCAN": -0.44, "PBEsol": 0.01, "RPBE": -0.45}, "specific_resistance_fOhm_m2": {"r²SCAN": 3.6, "PBEsol": 3.09, "LAK": 3.86}, "work_of_adhesion_with_the_moved_N_left_on_the_TaN_J_m2": {"lower Cu | TaN": {"r²SCAN": 2.41, "PBEsol": 2.65, "RPBE": 1.72}, "TaN | upper Cu": {"r²SCAN": 2.41, "PBEsol": 2.65, "RPBE": 1.72}}, "notes": ["Its work is counted to a bare face that keeps that N, whereas the given form's is counted to the ideal one. So it can be the smaller though this stack is lower, and a cut that takes the N from the TaN wasn't tried.", "The TaN's distortion and the other material's face can change too, so the changes in energy and resistance needn't be the moved N's alone."], "structure": {"about": "The relaxed slab. Its first 26 atoms and its next 26 are perfect crystal, which the lower and the upper lead continue.", "cell_A": [[9.1866, 0.0, 0.0], [-4.5933, 7.9558, 0.0], [0.0, 0.0, 48.0]], "atoms_A": [["Cu", 4.947, 4.08, 8.553], ["Cu", 4.24, 6.528, 8.553], ["Cu", 8.127, 1.02, 8.553], ["Cu", -1.767, 3.468, 8.553], ["Cu", -2.473, 5.916, 8.553], ["Cu", 1.413, 0.408, 8.553], ["Cu", 0.707, 2.856, 8.553], ["Cu", 0.0, 5.304, 8.553], ["Cu", -0.707, 7.752, 8.553], ["Cu", 3.18, 2.244, 8.553], ["Cu", 2.473, 4.692, 8.553], ["Cu", 1.767, 7.14, 8.553], ["Cu", 5.653, 1.632, 8.553], ["Cu", 3.887, 5.1, 6.5], ["Cu", 3.18, 7.548, 6.5], ["Cu", 7.067, 2.04, 6.5], ["Cu", 6.36, 4.488, 6.5], ["Cu", -3.533, 6.936, 6.5], ["Cu", 0.353, 1.428, 6.5], ["Cu", -0.353, 3.876, 6.5], ["Cu", -1.06, 6.324, 6.5], ["Cu", 2.827, 0.816, 6.5], ["Cu", 2.12, 3.264, 6.5], ["Cu", 1.413, 5.712, 6.5], ["Cu", 5.3, 0.204, 6.5], ["Cu", 4.593, 2.652, 6.5], ["Cu", 3.371, 3.207, 38.581], ["Cu", 2.664, 5.655, 38.581], ["Cu", 6.551, 0.147, 38.581], ["Cu", 5.844, 2.595, 38.581], ["Cu", 5.137, 5.043, 38.581], ["Cu", 4.431, 7.491, 38.581], ["Cu", -0.869, 1.983, 38.581], ["Cu", -1.576, 4.431, 38.581], ["Cu", -2.283, 6.879, 38.581], ["Cu", 1.604, 1.371, 38.581], ["Cu", 0.897, 3.819, 38.581], ["Cu", 0.191, 6.267, 38.581], ["Cu", 4.077, 0.759, 38.581], ["Cu", 4.431, 2.187, 40.635], ["Cu", 3.724, 4.635, 40.635], ["Cu", 3.017, 7.083, 40.635], ["Cu", 6.904, 1.575, 40.635], ["Cu", 6.197, 4.023, 40.635], ["Cu", -3.696, 6.471, 40.635], ["Cu", 0.191, 0.963, 40.635], ["Cu", -0.516, 3.411, 40.635], ["Cu", -1.223, 5.859, 40.635], ["Cu", 2.664, 0.351, 40.635], ["Cu", 1.957, 2.799, 40.635], ["Cu", 1.251, 5.247, 40.635], ["Cu", 0.544, 7.695, 40.635], ["Cu", 8.23, 1.123, 14.777], ["Cu", -1.879, 3.489, 14.839], ["Cu", -2.57, 5.838, 14.568], ["Cu", 1.519, 0.355, 14.568], ["Cu", 0.822, 2.728, 14.805], ["Cu", -0.155, 5.256, 14.821], ["Cu", -0.673, 7.596, 14.764], ["Cu", 3.217, 2.122, 14.835], ["Cu", 2.521, 4.834, 14.813], ["Cu", 1.834, 7.211, 14.845], ["Cu", 5.652, 1.626, 14.501], ["Cu", 4.803, 4.108, 14.784], ["Cu", 4.217, 6.646, 14.574], ["Cu", 7.095, 2.048, 12.629], ["Cu", 6.325, 4.428, 12.647], ["Cu", -3.537, 6.931, 12.545], ["Cu", 0.382, 1.434, 12.65], ["Cu", -0.352, 3.845, 12.729], ["Cu", -1.07, 6.283, 12.649], ["Cu", 2.886, 0.812, 12.645], ["Cu", 2.142, 3.275, 12.722], ["Cu", 1.386, 5.717, 12.729], ["Cu", 5.291, 0.167, 12.629], ["Cu", 4.567, 2.668, 12.629], ["Cu", 3.861, 5.118, 12.656], ["Cu", 3.142, 7.6, 12.651], ["Cu", 6.003, 3.05, 10.582], ["Cu", 5.291, 5.486, 10.582], ["Cu", 9.172, 0.007, 10.582], ["Cu", -0.698, 2.45, 10.602], ["Cu", -1.416, 4.874, 10.609], ["Cu", -2.104, 7.341, 10.581], ["Cu", 1.777, 1.836, 10.608], ["Cu", 1.057, 4.279, 10.638], ["Cu", 0.353, 6.713, 10.602], ["Cu", 4.242, 1.22, 10.582], ["Cu", 3.519, 3.673, 10.602], ["Cu", 2.812, 6.122, 10.613], ["Cu", 6.708, 0.609, 10.583], ["Ta", 4.152, 6.02, 17.165], ["Ta", -1.992, 6.04, 17.171], ["Ta", 1.079, 5.997, 17.202], ["Ta", 2.581, 3.376, 17.193], ["Ta", 5.667, 3.355, 17.223], ["Ta", -0.446, 3.394, 17.183], ["Ta", 1.055, 0.705, 17.173], ["Ta", 4.143, 0.733, 17.211], ["Ta", 7.186, 0.716, 17.229], ["N", 4.122, 4.255, 18.429], ["N", -1.983, 4.265, 18.431], ["N", 1.073, 4.261, 16.12], ["N", 2.585, 1.595, 18.428], ["N", 5.675, 1.6, 16.347], ["N", -0.459, 1.608, 18.429], ["N", -3.52, 6.909, 16.095], ["N", -0.465, 6.899, 18.426], ["N", 2.618, 6.886, 18.436], ["Ta", 2.504, 5.07, 19.605], ["Ta", 5.664, 5.277, 19.566], ["Ta", -0.338, 5.07, 19.61], ["Ta", 1.064, 2.618, 19.574], ["Ta", 4.249, 2.414, 19.624], ["Ta", 7.095, 2.427, 19.621], ["Ta", 4.262, 7.714, 19.601], ["Ta", -2.094, 7.726, 19.597], ["Ta", 1.072, 7.92, 19.588], ["N", 2.631, 3.263, 20.936], ["N", 5.577, 3.456, 20.953], ["N", -0.467, 3.373, 20.968], ["N", 0.992, 0.799, 20.946], ["N", 4.12, 0.713, 20.971], ["N", 7.236, 0.603, 20.934], ["N", 4.119, 6.021, 20.96], ["N", -1.953, 5.913, 20.924], ["N", 0.995, 6.096, 20.955], ["Ta", 1.201, 4.287, 22.269], ["Ta", 3.929, 4.344, 22.301], ["Ta", -2.088, 4.091, 22.289], ["Ta", -0.668, 1.687, 22.297], ["Ta", 2.506, 1.436, 22.295], ["Ta", 5.794, 1.636, 22.261], ["Ta", 2.51, 6.741, 22.297], ["Ta", -3.39, 6.938, 22.255], ["Ta", -0.669, 6.991, 22.3], ["N", 0.987, 2.494, 23.572], ["N", 4.101, 2.461, 23.316], ["N", 7.145, 2.508, 23.812], ["N", 4.105, 7.765, 23.308], ["N", -2.043, 7.803, 23.815], ["N", 0.988, 7.796, 23.571], ["N", 2.55, 5.151, 23.819], ["N", 5.585, 5.144, 23.57], ["N", -0.494, 5.11, 23.315], ["Ta", -0.487, 3.564, 24.88], ["Ta", 2.662, 3.265, 24.833], ["Ta", 5.434, 3.307, 24.849], ["Ta", 7.26, 0.618, 24.828], ["Ta", 0.841, 0.662, 24.841], ["Ta", 4.107, 0.91, 24.873], ["Ta", 0.841, 5.96, 24.844], ["Ta", 4.106, 6.215, 24.863], ["Ta", -1.929, 5.916, 24.833], ["N", -0.52, 1.649, 26.184], ["N", 2.431, 1.63, 26.183], ["N", 5.729, 1.629, 26.188], ["N", 2.447, 6.937, 26.181], ["N", -3.473, 6.927, 26.185], ["N", -0.516, 6.952, 26.176], ["N", 1.131, 4.281, 26.195], ["N", 4.073, 4.309, 26.177], ["N", -2.158, 4.284, 26.191], ["Ta", 7.268, 2.614, 27.532], ["Ta", 0.895, 2.615, 27.567], ["Ta", 4.082, 2.426, 27.513], ["Ta", 0.904, 7.916, 27.548], ["Ta", 4.088, 7.728, 27.531], ["Ta", -1.927, 7.91, 27.506], ["Ta", -0.51, 5.072, 27.535], ["Ta", 2.667, 5.265, 27.521], ["Ta", 5.491, 5.259, 27.562], ["N", 7.166, 0.777, 28.704], ["N", 1.008, 0.767, 28.705], ["N", 4.078, 0.783, 30.787], ["N", 1.02, 6.073, 28.705], ["N", 4.079, 6.08, 31.014], ["N", -2.046, 6.059, 28.706], ["N", -0.512, 3.431, 31.039], ["N", 2.541, 3.439, 28.702], ["N", 5.606, 3.43, 28.705], ["Ta", 5.603, 1.65, 29.914], ["Ta", -0.505, 1.674, 29.97], ["Ta", 2.558, 1.654, 29.907], ["Ta", -0.525, 6.979, 29.921], ["Ta", 2.57, 6.955, 29.937], ["Ta", -3.591, 6.947, 29.944], ["Ta", -2.043, 4.29, 29.961], ["Ta", 0.999, 4.32, 29.962], ["Ta", 4.065, 4.336, 29.945], ["Cu", 5.302, 5.09, 32.317], ["Cu", 5.812, 2.748, 32.363], ["Cu", 6.521, 0.266, 32.292], ["Cu", 2.627, 5.513, 32.324], ["Cu", 3.301, 3.133, 32.294], ["Cu", 4.082, 0.767, 32.634], ["Cu", 0.344, 6.24, 32.36], ["Cu", 0.921, 3.71, 32.56], ["Cu", 1.504, 1.275, 32.357], ["Cu", -2.167, 6.864, 32.299], ["Cu", -1.475, 4.513, 32.563], ["Cu", -0.975, 2.039, 32.569], ["Cu", 4.325, 7.619, 32.325], ["Cu", 6.21, 4.062, 34.483], ["Cu", 6.844, 1.579, 34.488], ["Cu", 2.999, 7.073, 34.409], ["Cu", 3.754, 4.63, 34.407], ["Cu", 4.441, 2.224, 34.506], ["Cu", 0.573, 7.68, 34.506], ["Cu", 1.281, 5.23, 34.482], ["Cu", 1.995, 2.748, 34.484], ["Cu", 2.638, 0.345, 34.506], ["Cu", -1.187, 5.919, 34.488], ["Cu", -0.511, 3.419, 34.59], ["Cu", 0.164, 0.958, 34.484], ["Cu", -3.695, 6.503, 34.41], ["Cu", 7.244, 3.006, 36.553], ["Cu", 7.955, 0.555, 36.525], ["Cu", 4.08, 6.068, 36.496], ["Cu", 4.787, 3.634, 36.532], ["Cu", 5.49, 1.171, 36.553], ["Cu", 1.62, 6.675, 36.533], ["Cu", 2.328, 4.225, 36.524], ["Cu", 3.023, 1.782, 36.552], ["Cu", -0.864, 7.297, 36.552], ["Cu", -0.153, 4.862, 36.554], ["Cu", 0.559, 2.384, 36.553], ["Cu", -3.349, 7.897, 36.533], ["Cu", -2.632, 5.472, 36.526]]}}}, "run_times": ["r²SCAN relaxation of a bulk crystal, in our DFT code, 2 runs (1 to 2 atoms): 4 to 6 s each on 8 vCPUs (AMD EPYC).", "r²SCAN relaxation of the bulk crystals on their common plane lattice, in our DFT code (2 atoms): 31 s on 8 vCPUs (AMD EPYC).", "search for the stack's forms with the learned potentials PET-MAD-XS and PET-MAD, 4 runs (229 atoms): 1,164 to 3,491 s each on 16 vCPUs (AMD EPYC, Intel Xeon).", "r²SCAN relaxation of the stack, in our DFT code, 6 runs (227 to 229 atoms): 88 to 146 s each on one H200.", "r²SCAN single point of a strained bulk crystal, in our DFT code (1 atoms): 18 s on 8 vCPUs (AMD EPYC).", "r²SCAN single point, in our DFT code, 3 runs (65 to 229 atoms): 56 to 214 s each on one H200.", "r²SCAN relaxation of one of the parted halves, in our DFT code, 2 runs (65 to 164 atoms): 13 to 36 s each on one H200.", "PBEsol relaxation of a bulk crystal, in our DFT code (1 atoms): 6 s on 8 vCPUs (AMD EPYC).", "PBEsol single point, in our DFT code, 3 runs (65 to 229 atoms): 23 to 99 s each on one H200.", "RPBE relaxation of a bulk crystal, in our DFT code (1 atoms): 6 s on 8 vCPUs (AMD EPYC).", "RPBE single point, in our DFT code, 3 runs (65 to 229 atoms): 23 to 104 s each on one H200.", "r²SCAN transmission in our DFT code (359 atoms): 192 s on one H200.", "PBEsol transmission in our DFT code (359 atoms): 180 s on one H200.", "LAK transmission in our DFT code (359 atoms): 240 s on one H200.", "search for forms with N moved into an interface with the learned potentials PET-MAD-XS and PET-MAD (229 atoms): 918 s on 16 vCPUs (Intel Xeon).", "r²SCAN relaxation of the stack, in our DFT code, 6 runs (229 atoms): 67 to 140 s each on one H100.", "r²SCAN single point, in our DFT code, 3 runs (164 to 229 atoms): 251 to 440 s each on one H100.", "PBEsol single point, in our DFT code, 3 runs (164 to 229 atoms): 59 to 103 s each on one H100.", "RPBE single point, in our DFT code, 3 runs (164 to 229 atoms): 80 to 107 s each on one H100.", "r²SCAN relaxation of one of the parted halves, in our DFT code, 4 runs (65 to 164 atoms): 11 to 35 s each on one H100.", "r²SCAN single point, in our DFT code, 2 runs (65 atoms): 975 to 1,155 s each on 16 vCPUs (AMD EPYC).", "PBEsol single point, in our DFT code, 2 runs (65 atoms): 397 to 839 s each on 16 vCPUs (AMD EPYC, AMD EPYC 9755).", "RPBE single point, in our DFT code, 2 runs (65 atoms): 571 to 584 s each on 16 vCPUs (AMD EPYC).", "r²SCAN transmission in our DFT code (359 atoms): 225 s on one H100.", "PBEsol transmission in our DFT code (359 atoms): 196 s on one H100.", "LAK transmission in our DFT code (359 atoms): 307 s on one H100."]}